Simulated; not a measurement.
{"formula": "Ba3Ir(CN)3", "space_group": "P6_3/m", "property": "lattice thermal conductivity", "of": {"temperature_K": 300}, "method": {"name": "the phonons' Boltzmann equation with three-phonon, four-phonon and isotope scattering, and wave-like tunnelling between branches, on forces from r²SCAN", "program": "The DFT code, and phono3py 4.13, with our own scripts for the force constants, the four-phonon rates and the isotopes' scattering", "known_error": "In our test of r²SCAN near 300 K on 44 crystals that are bonded in three dimensions, it lay typically 13% above single crystals' measured values and 50% above polycrystals', and one in ten was off by a factor of 2. Our first tests had four-phonon rates from the quartic constants alone. With this record's method, on r²SCAN's or r²SCAN+rVV10's forces from the DFT code, 68 crystals' conductivities near 300 K lay a median of 12% above their measured values, and missed them by a factor of 1.3 on average. Most of those have no molecular ion."}, "notes": ["The crystal is taken as perfectly ordered, and any mixing of its elements on one kind of site, as in a solid solution, would usually lower the conductivity, and greatly if their masses differ widely.", "The conductivity is a mean over directions, for the perfect lattice as it is at 0 K, whether or not that survives to this temperature.", "The force constants were fitted to the forces in 70 randomly displaced supercells, with Born charges found by perturbation theory with r²SCAN.", "The strongest bonds set the cubic forces' share, which says little of a loosely held atom.", "The carriers' medians are weighted by the heat that each mode carries, and that of the free path needn't be the product of the other two. These medians follow whichever modes still carry the heat, so more scattering can raise them.", "Branches are counted from the lowest at each wavevector.", "The phonons' mesh has 441 wavevectors, and a listed mode's share of the heat is that of all its equivalent wavevectors together. The modes nearest Γ also stand for the longer waves that the mesh misses, so their shares, and those of the lowest frequencies, depend on the mesh. The four-phonon rates are sampled at random, so the lifetime and share of a mode that is scattered mostly that way can be far off.", "Tunnelling between branches is in the conductivity, and is left out of the shares of the heat and of the medians.", "The grains' walls are taken to scatter every phonon. The values by axis within one grain have the bulk crystal's tunnelling.", "Wavevectors q are in the reciprocal axes of the conventional cell.", "The values leave out spin–orbit coupling."], "caution": "Some of these results are doubtful; see the notes after them.", "structure": {"cell": {"a": 9.267, "c": 5.793}, "sites": [["Ba", "6h", 0.3757, 0.0715, 0.25], ["Ir", "2c", "1/3", "2/3", 0.25], ["C", "6h", 0.1477, 0.6994, 0.25], ["N", "6h", 0.0303, 0.7262, 0.25]], "relaxed_in": "r²SCAN", "starting_structure": "a calculated one from the Materials Project"}, "values": {"conductivity_W_per_m_K": 2.1, "conductivity_by_axis_W_per_m_K": {"a": 1.6, "b": 1.6, "c": 3.2}, "isotopically_pure_conductivity_W_per_m_K": 2.1, "conductivity_in_100_nm_grains_W_per_m_K": 1.5, "conductivity_by_axis_within_one_100_nm_grain_W_per_m_K": {"a": 1.1, "b": 1.1, "c": 2.3}, "frequency_below_which_heat_is_carried_in_100_nm_grains_cm-1": {"50%": 49, "90%": 106}, "percent_of_heat_by_the_lowest_three_branches_in_100_nm_grains": 49, "lattice_thermal_diffusivity_mm2_per_s": 1.4, "isochoric_heat_capacity_MJ_per_m3_K": 1.47, "heat_carriers": {"median_free_path_nm": 22, "median_speed_km_per_s": 1.7, "median_lifetime_ps": 14, "percent_of_heat_capacity_that_carries_half_the_heat": 1.1}, "frequency_below_which_heat_is_carried_cm-1": {"50%": 36, "90%": 92}, "percent_of_heat_by_frequency_cm-1": {"0 to 20": 20, "20 to 40": 36, "40 to 60": 13, "60 to 80": 11, "80 to 100": 12, "100 to 120": 2, "120 to 140": 1, "140 to 160": 0, "160 to 180": 1, "over 180": 5}, "percent_of_heat_by_branch": {"1": 28, "2": 21, "3": 14, "4": 3, "5": 1, "6": 2, "7 to 60": 32}, "modes_that_carry_the_most_heat": [{"branch": 1, "at": "q = (1/7, 0, 0)", "equivalent_wavevectors": 6, "frequency_cm-1": 10, "speed_km_per_s": 1.7, "lifetime_ps": 280, "percent_of_heat": 9.6}, {"branch": 3, "at": "q = (1/7, 0, 1/9)", "equivalent_wavevectors": 12, "frequency_cm-1": 33, "speed_km_per_s": 3.7, "lifetime_ps": 20, "percent_of_heat": 5.8}, {"branch": 3, "at": "q = (1/7, 0, 0)", "equivalent_wavevectors": 6, "frequency_cm-1": 24, "speed_km_per_s": 3.8, "lifetime_ps": 22, "percent_of_heat": 3.5}, {"branch": 2, "at": "q = (1/7, 0, 1/9)", "equivalent_wavevectors": 12, "frequency_cm-1": 23, "speed_km_per_s": 2.7, "lifetime_ps": 19, "percent_of_heat": 2.9}, {"branch": 2, "at": "q = (0, 0, 1/9)", "equivalent_wavevectors": 2, "frequency_cm-1": 11, "speed_km_per_s": 1.7, "lifetime_ps": 190, "percent_of_heat": 2.8}, {"branch": 1, "at": "q = (0, 0, 1/9)", "equivalent_wavevectors": 2, "frequency_cm-1": 11, "speed_km_per_s": 1.7, "lifetime_ps": 190, "percent_of_heat": 2.8}, {"branch": 3, "at": "q = (0, 0, 1/9)", "equivalent_wavevectors": 2, "frequency_cm-1": 29, "speed_km_per_s": 4.3, "lifetime_ps": 26, "percent_of_heat": 2.2}, {"branch": 1, "at": "q = (1/7, 1/7, 0)", "equivalent_wavevectors": 6, "frequency_cm-1": 18, "speed_km_per_s": 1.8, "lifetime_ps": 78, "percent_of_heat": 2.1}], "heat_capacity_weighted_anharmonic_linewidth_percent_of_frequency": 2.0, "cubic_forces_at_classical_thermal_displacements_percent_of_harmonic": 18, "four_phonon_percent_of_heat_carrying_phonons_scattering": 19, "tunnelling_percent_of_conductivity": 6}, "ground_state": {"method": "r²SCAN", "program": "dft", "energy_above_hull_meV_per_atom": 0, "magnetic_order": "none"}, "notes_on_the_results": {"notes": ["The isotopes' scattering is by Tamura's formula, with each atom's density of modes from our own sum over 16,666 wavevectors, in place of phono3py's widths.", "The four-phonon rates are our own sum of the golden rule. Beside the quartic constants, their amplitude has the cubic ones in second order, which cancel much of the quartic term where stiff bonds swing.", "Resonances, which the three-phonon rates already count, are subtracted from the four-phonon ones, and a rate that then falls below zero is set to zero.", "The conductivity would be 24% higher without four-phonon scattering, and unchanged in the relaxation-time approximation.", "Our own correction for the longest sound waves, which phono3py's mesh samples poorly, gives 13% of the conductivity.", "Tunnelling isn't calculated again for the mean values without four-phonon scattering, with one isotope of each element and in grains, but is held at 0.14 W/(m K).", "By the fitted force constants, the lowest optical mode at Γ is 48 cm⁻¹, moving the atoms mostly perpendicular to c, with 53% of its kinetic energy on Ba, 33% on Ir and 10% on N; and the lowest mode of the waves that double the cell, at M, is 28 cm⁻¹, moving the atoms mostly perpendicular to c, with 70% of its kinetic energy on Ba and 23% on Ir. Under 40 cm⁻¹ the fit can be off by tens of cm⁻¹, and can hide a weak instability.", "A separate calculation of its harmonic spectrum, by frozen waves, found no imaginary mode at its own wavevectors.", "The remaining notes are on the crystal's structure and ground state.", "At its size, the gap in r²SCAN is typically 20 to 40% too narrow, by our tests, and can be under half the real one."]}, "run_times": {"this_property": ["Drawing of randomly displaced supercells: 2 s on 4 vCPUs (Intel Xeon).", "r²SCAN single point, 74 runs: from 11 s (60 atoms, 6 k-points) to 54 s (100 atoms, 9 k-points) on 16 vCPUs (AMD EPYC), summing to 25 min.", "r²SCAN DFPT permittivity and Born charges with their ground state (20 atoms, 96 k-points, further k-points of its own for the field's response): 30 s on 16 vCPUs (AMD EPYC).", "phono3py and our own script, phonon Boltzmann transport with three-phonon scattering and randomly sampled four-phonon processes, after a fit of force constants to given forces (20 atoms, 441 three-phonon q-points): 20 min on 16 vCPUs (AMD EPYC).", "Together these used 12 vCPU-hours."]}}